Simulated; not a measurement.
{"formula": "Mg4HfIn5", "space_group": "P4/mmm", "property": "optical response and colour of a metal", "method": {"name": "r²SCAN", "program": "dft", "known_error": "In our tests on 21 metals, its reflectance near 633 nm missed the measured one by 4 percentage points in the median, but by 19 to 28 in copper, TiN and AuAl₂, and in an earlier test by 38 in VN."}, "notes": ["The spectrum is that of independent particles, without local fields or spin–orbit coupling. The free electrons' damping isn't calculated, but taken as 0.1 eV. The transitions between bands are smeared by 0.1 eV, and their lifetimes, which would smooth peaks and dips, are left out.", "A reflectance is a flat surface's at normal incidence, and the colour is that of its mirror reflection in daylight. They and ε are means over polarisations. The film is free-standing and has that mean ε, and the sunlight is AM1.5G. The sphere is far smaller than the wavelength, and a value for a range is a mean over photon energy. The dip is the lowest clear local minimum from 390 to 750 nm, and its place is only rough.", "The lowest plasmon is taken as the first energy at which ε₁ rises through zero with an ε₂ under 2, or under 5 if that zero is sharp. The strongest peak of energy loss can lie far higher. Over 8 eV ε₁ often grazes zero, so the plasmon can be many eV wide, and another zero could have counted. Its energy hasn't been tested against measurement."], "structure": {"cell": {"a": 3.172, "c": 22.15}, "sites": [["Mg", "2g", 0, 0, 0.198], ["Mg", "2g", 0, 0, 0.3997], ["Hf", "1a", 0, 0, 0], ["In", "1d", 0.5, 0.5, 0.5], ["In", "2h", 0.5, 0.5, 0.0989], ["In", "2h", 0.5, 0.5, 0.2992]], "relaxed_in": "r²SCAN", "starting_structure": "a calculated one from the Alexandria database"}, "values": {"unscreened_plasma_energy_of_free_electrons_eV": 6.09, "least_unscreened_plasma_energy_over_polarisations_eV": 4.78, "polarisation_of_plasmon_and_onset": "across c", "lowest_plasmon_eV": 12.2, "interband_onset_eV": null, "reflectance_percent": {"450 nm": 71, "550 nm": 72, "633 nm": 73, "650 nm": 74}, "permittivity_at_633_nm": {"ε1": -19, "ε2": 25}, "dip_in_reflectance": {"wavelength_nm": 500, "reflectance_percent": 67}, "interband_ε2": {"0.5 eV": 112, "0.75 eV": 72, "1 eV": 58, "1.25 eV": 44, "1.5 eV": 32, "2 eV": 24, "3 eV": 16, "5 eV": 2.6}, "plasmonic_quality_−ε1/ε2_at_633_nm": 0.76, "colour_CIELAB": {"L*": 88, "a*": 2, "b*": 0, "C*": 2}, "sunlight_absorbed_by_an_opaque_piece_percent": 24, "daylight_through_a_10_nm_film_percent": 16, "width_of_hyperbolic_range_eV": 0.0, "absorption_of_a_small_sphere_in_water_um2_per_um3": {"400 to 700 nm": 9.3, "700 to 1350 nm": 2.6}, "mean_interband_ε2_from_800_to_2500_nm": 60}, "ground_state": {"method": "r²SCAN", "program": "dft", "energy_above_hull_meV_per_atom": 32, "magnetic_order": "none"}, "notes_on_the_results": {"notes": ["The free electrons' plasma energy is 6.09 eV (6.6 across c and 4.8 along c). The plasmon is given for light polarised across c, where the crystal conducts best. With the transitions between bands, the lowest plasmon lies at 12.20 eV, where that polarisation's ε₁ rises through zero and ε₂, with the free electrons' part, is 0.18.", "For light polarised across c, the ε₂ of the transitions between bands is already over 1 at 0.3 eV, the lowest energy that is looked at, so no onset is given. A clear window, in which it stays under 1 just above the plasmon, is looked for only where the plasmon lies under 5 eV.", "At 633 nm, depending on the polarisation, it reflects 75% across c and 71% along c, a contrast of 3 points by the unrounded values.", "The absorption of a small sphere of it in water has no strong, clear peak between 0.5 and 5 eV, but rises to 112 μm² per μm³ by 5 eV. The sphere's plasmon needs ε₁ near −3.5 and a small ε₂."]}, "run_times": {"this_property": ["r²SCAN single point with independent-particle optics (10 atoms, 256 k-points, 64-point k-mesh for the optics, 136 bands, k·p interpolation between the k-points): 85 s on 4 vCPUs (AMD EPYC)."]}}